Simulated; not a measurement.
{"formula": "Ca2InSbP", "space_group": "P2_1/m", "property": "electric field gradients and quadrupole couplings", "method": {"name": "r²SCAN+rVV10", "program": "dft", "known_error": "In our tests on 74 crystals, 83 quadrupole couplings of various elements lay typically 10% from the measured ones, and within 25% four times in five, though small ones can be far off."}, "notes": ["The gradients are for atoms at rest. Vzz is the tensor's principal value of largest size. A coupling is the size of eQVzz/h, for the isotope's tabulated quadrupole moment Q (Stone, IAEA, INDC(NDS)-0833, 2021). A site's number counts its element's sites in the structure's order.", "Spin–orbit coupling is left out, which can move the gradients at and beside In and Sb. In our tests it moved some heavy elements' by next to nothing, and Bi's in Bi₂Se₃ by over half."], "caution": "Some of these results are doubtful; see the notes after them.", "values": {"sites": {"Ca1": {"Vzz_1e21_V_per_m2": -0.38, "asymmetry": 0.28, "isotope": "43Ca", "quadrupole_coupling_size_MHz": 0.374, "highest_NQR_line_MHz": 0.08}, "Ca2": {"Vzz_1e21_V_per_m2": 2.24, "asymmetry": 0.16, "isotope": "43Ca", "quadrupole_coupling_size_MHz": 2.21, "highest_NQR_line_MHz": 0.473}, "In": {"Vzz_1e21_V_per_m2": -5.97, "asymmetry": 0.31, "isotope": "115In", "quadrupole_coupling_size_MHz": 111, "highest_NQR_line_MHz": 18.4}, "Sb": {"Vzz_1e21_V_per_m2": -29.8, "asymmetry": 0.54, "Vzz_axis": "at 82° to its shortest bond (to In)", "isotope": "121Sb", "quadrupole_coupling_size_MHz": 392, "highest_NQR_line_MHz": 112}, "P": {"Vzz_1e21_V_per_m2": 5.1, "asymmetry": 0.43}}}, "structure": {"cell": {"a": 8.214, "b": 4.296, "c": 8.736, "beta": 121.52}, "sites": [["Ca", "2e", 0.1347, 0.25, 0.433], ["Ca", "2e", 0.2844, 0.25, 0.9443], ["In", "2e", 0.4717, 0.25, 0.3729], ["Sb", "2e", 0.842, 0.25, 0.8542], ["P", "2e", 0.724, 0.25, 0.283]], "relaxed_in": "r²SCAN+rVV10", "starting_structure": "a calculated one from the Alexandria database"}, "ground_state": {"method": "r²SCAN+rVV10", "program": "dft", "energy_above_hull_meV_per_atom": 86, "magnetic_order": "none"}, "notes_on_the_results": {"notes": ["By Löwdin's projections, Sb's p orbital along the axis of Vzz holds 1.47 electrons, and the two across it 1.08 each on average. These counts move charge from anions to cations, so they compare only between sites with like neighbours, and to about 0.03 electron. In our tests such counts followed large changes of a gradient, but not always those of about 10%.", "At Ca1, Ca2, In and P, a coarser mesh of k-points may change the gradient by up to a quarter, or by 0.04 × 10²¹ V/m² where it is small.", "The remaining notes are on the crystal's structure and ground state.", "The crystal's relaxation moved far from the starting structure."]}, "run_times": {"this_property": ["r²SCAN+rVV10 single point with electric field gradients, 2 runs (10 atoms): 23 s (1,536 k-points) and 39 s (768 k-points) on 16 vCPUs.", "r²SCAN+rVV10 single point (10 atoms, 336 k-points): 31 s on 16 vCPUs (Intel Xeon).", "Together these used 25 vCPU-minutes."]}}